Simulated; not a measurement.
{"formula": "LaMgPdAg", "space_group": "R3m", "property": "optical response and colour of a metal", "method": {"name": "r²SCAN", "program": "dft", "known_error": "In our tests on 21 metals, its reflectance near 633 nm missed the measured one by 4 percentage points in the median, but by 19 to 28 in copper, TiN and AuAl₂, and in an earlier test by 38 in VN."}, "notes": ["The spectrum is that of independent particles, without local fields or spin–orbit coupling. The free electrons' damping isn't calculated, but taken as 0.1 eV. The transitions between bands are smeared by 0.1 eV, and their lifetimes, which would smooth peaks and dips, are left out.", "A reflectance is a flat surface's at normal incidence, and the colour is that of its mirror reflection in daylight. They and ε are means over polarisations. The film is free-standing and has that mean ε, and the sunlight is AM1.5G. The sphere is far smaller than the wavelength, and a value for a range is a mean over photon energy. The dip is the lowest clear local minimum from 390 to 750 nm, and its place is only rough.", "r²SCAN puts the filled d bands of Ag too high, so any transitions from them begin too low, in a true metal by some tenths of an eV. r²SCAN misplaces the f levels of La, so the transitions from or to them are unreliable.", "The lowest plasmon is taken as the first energy at which ε₁ rises through zero with an ε₂ under 2, or under 5 if that zero is sharp. The strongest peak of energy loss can lie far higher. Over 8 eV ε₁ often grazes zero, so the plasmon can be many eV wide, and another zero could have counted. Its energy hasn't been tested against measurement."], "values": {"unscreened_plasma_energy_of_free_electrons_eV": 4.59, "least_unscreened_plasma_energy_over_polarisations_eV": 3.14, "polarisation_of_plasmon_and_onset": "across c", "lowest_plasmon_eV": 10.07, "interband_onset_eV": null, "reflectance_percent": {"450 nm": 38, "550 nm": 53, "633 nm": 63, "650 nm": 65}, "permittivity_at_633_nm": {"ε1": -5.8, "ε2": 10}, "dip_in_reflectance": {"wavelength_nm": 440, "reflectance_percent": 38}, "interband_ε2": {"0.5 eV": 46, "0.75 eV": 29, "1 eV": 24, "1.25 eV": 22, "1.5 eV": 17, "2 eV": 9.9, "3 eV": 10, "5 eV": 5.0}, "plasmonic_quality_−ε1/ε2_at_633_nm": 0.56, "colour_CIELAB": {"L*": 78, "a*": 3, "b*": 15, "C*": 15}, "sunlight_absorbed_by_an_opaque_piece_percent": 39, "daylight_through_a_10_nm_film_percent": 41, "width_of_hyperbolic_range_eV": 0.0, "absorption_of_a_small_sphere_in_water_um2_per_um3": {"400 to 700 nm": 28, "700 to 1350 nm": 5.3}, "mean_interband_ε2_from_800_to_2500_nm": 26}, "structure": {"cell": {"a": 4.679, "c": 14.553}, "sites": [["La", "3a", 0, 0, 0], ["Mg", "3a", 0, 0, 0.4899], ["Pd", "3a", 0, 0, 0.7907], ["Ag", "3a", 0, 0, 0.2128]], "relaxed_in": "r²SCAN", "starting_structure": "a calculated one from the Alexandria database"}, "ground_state": {"method": "r²SCAN", "program": "dft", "energy_above_hull_meV_per_atom": 31, "magnetic_order": "none"}, "notes_on_the_results": {"notes": ["The free electrons' plasma energy is 4.59 eV (5.2 across c and 3.1 along c). The plasmon is given for light polarised across c, where the crystal conducts best. That polarisation's ε₁ first rises through zero at 2.82 eV, but with an ε₂ of 6.7 that is too damped to count as a plasmon. The lowest zero that is sharp, or has little loss, is the plasmon at 10.07 eV.", "Up to 8 eV, the mean ε₂ of the transitions between bands has local peaks of 10 at 3.1 eV and 6.4 at 5.6 eV. For light polarised across c, the ε₂ of the transitions between bands is already over 1 at 0.3 eV, the lowest energy that is looked at, so no onset is given. A clear window, in which it stays under 1 just above the plasmon, is looked for only where the plasmon lies under 5 eV.", "At 633 nm, by axis, ε is −8.9 + 7.1i across c and 0.39 + 17i along c. Depending on the polarisation, it reflects 70% across c and 51% along c, a contrast of 19 points.", "Between 0.5 and 5 eV, a small sphere of it in water absorbs with its most prominent peak at 2.48 eV, where its cross-section for each volume is 35 μm² per μm³ and ε is −2.4 + 6.1i for the polarisation that absorbs most. By 5 eV that cross-section has risen further, to 67. The sphere's plasmon needs ε₁ near −3.5 and a small ε₂.", "From 0.78 eV to 1.77 eV, ε₁ is negative for one polarisation and positive for another, and that is the widest of several such stretches. But to count as hyperbolic it has to be larger in size than ε₂ in both, and no such range is 0.05 eV wide. Within that stretch it comes nearest at 1.04 eV, where ε is −23 + 28i across c and 8.7 + 25i along c."]}, "run_times": {"this_property": ["r²SCAN single point with independent-particle optics (4 atoms, 675 k-points, 74 bands, k·p interpolation between the k-points): 65 s on 4 vCPUs (AMD EPYC)."]}}